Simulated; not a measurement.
{"formula": "W2OsB2", "space_group": "Pnnm", "property": "Bader charges", "method": {"name": "r²SCAN, with Bader's analysis of the density", "program": "our DFT code", "known_error": "In our tests on over 100 crystals, our DFT code's and VASP's mean charges of an element differed by 0.01 e in the median, and by about 0.3 e at most, in perchlorates, where our DFT code's match a calculation with all the electrons."}, "notes": ["Sites are numbered by element in the order of the structure's list, and are given only where an element's atoms differ by 0.05 e or more.", "A Bader charge is not an oxidation state: in a salt it's usually smaller, and in an alloy it also counts how the atoms share the space.", "Our own script averages the atoms' charges, and gives any maximum of the density on a bond between two like atoms of a non-metal or metalloid to those atoms.", "Electrons between the atoms, as in an electride, count as an atom's unless the density has a maximum there.", "The values leave out spin–orbit coupling."], "caution": "The crystal's structure or ground state is in some doubt; see the notes after the results.", "structure": {"cell": {"a": 7.547, "b": 9.638, "c": 3.068}, "sites": [["W", "4g", 0.0736, 0.1397, 0], ["W", "4g", 0.308, 0.8685, 0], ["Os", "4g", 0.1185, 0.6065, 0], ["B", "4g", 0.3767, 0.2674, 0], ["B", "4g", 0.3848, 0.4605, 0]], "relaxed_in": "r²SCAN", "starting_structure": "a calculated one from the Materials Project"}, "values": {"mean_charges_e": {"W": 0.95, "Os": -0.55, "B": -0.67}, "charges_of_unlike_sites_e": {"B1": -0.6, "B2": -0.74}, "mean_basin_volumes_Å3": {"W": 12.5, "Os": 15.9, "B": 7.5}}, "ground_state": {"method": "r²SCAN", "program": "our DFT code", "energy_above_hull_meV_per_atom": 35, "magnetic_order": "none"}, "notes_on_the_results": {"notes": ["The remaining notes are on the crystal's structure and ground state.", "Learned potentials relaxed some other structures of this formula and put them higher, and DFT didn't calculate them, so one may still be lower."]}, "run_times": {"this_property": ["Our DFT code, r²SCAN single point with Bader charges (20 atoms, 400 k-points): 26 s on 16 vCPUs (AMD EPYC)."]}}